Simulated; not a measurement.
{"formula": "Na2UO4", "space_group": "Cmmm", "property": "Bader charges", "method": {"name": "r²SCAN, with Bader's analysis of the density", "program": "our DFT code", "known_error": "In our tests on over 100 crystals, our DFT code's and VASP's mean charges of an element differed by 0.01 e in the median, and by about 0.3 e at most, in perchlorates, where our DFT code's match a calculation with all the electrons."}, "notes": ["A Bader charge is not an oxidation state: in a salt it's usually smaller, and in an alloy it also counts how the atoms share the space.", "Our own script averages the atoms' charges, and gives any maximum of the density on a bond between two like atoms of a non-metal or metalloid to those atoms.", "The values leave out spin–orbit coupling.", "The remaining notes are on the crystal's structure and ground state.", "Where empty 5f levels set the gap, that in r²SCAN can be far narrower than a hybrid functional's, and we haven't tested it against measurement.", "With spin–orbit coupling a gap in r²SCAN is usually too narrow, so it needn't be nearer the real one than the gap without."], "caution": "The crystal's structure or ground state is in some doubt; see the notes after the results.", "values": {"mean_charges_e": {"Na": 0.89, "U": 2.91, "O": -1.17}, "mean_basin_volumes_Å3": {"Na": 8.9, "U": 15.2, "O": 18.4}}, "structure": {"cell": {"a": 6.679, "b": 9.696, "c": 3.491}, "sites": [["Na", "4e", 0.25, 0.25, 0], ["U", "2c", 0.5, 0, 0.5], ["O", "4g", 0.306, 0, 0], ["O", "4j", 0, 0.3004, 0.5]], "relaxed_in": "r²SCAN", "starting_structure": "a calculated one from the Materials Project"}, "ground_state": {"method": "r²SCAN", "program": "our DFT code", "energy_above_hull_meV_per_atom": 56, "magnetic_order": "none"}, "notes_on_the_results": {"notes": ["The basins leave out 6% of the cell, where the density is under 0.001 electrons per bohr³.", "The remaining notes are on the crystal's structure and ground state.", "The crystal lies 56 meV per atom above another structure of this formula, one from the Materials Project in space group Pbam."]}, "run_times": {"this_property": ["Our DFT code, r²SCAN single point with Bader charges (7 atoms, 336 k-points): 30 s on 4 vCPUs (Intel Xeon)."]}}